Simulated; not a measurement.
{"formula": "C4O8N8Cl4", "space_group": "P2_1/c", "property": "band gap", "method": {"name": "HSE06, without phonons or spin–orbit coupling, but for the values that name the coupling", "program": "dft", "known_error": ""}, "notes": ["HSE06's band edges were sought on its k-mesh, at points where the ground state's bands lie at or near their edges, and where its own levels pointed to a narrower gap. So a place that symmetry doesn't fix is usually taken from those bands, and is only rough.", "Coordinates of k are in the reciprocal axes of the conventional cell."], "values": {"band_gap_eV": 2.6, "gap_type": "indirect, but nearly direct", "valence_top_at": "near k = (0, 0.42, 0)", "conduction_bottom_at": "Γ", "least_direct_gap_eV": 2.62, "least_direct_gap_at": "Γ", "band_gap_with_spin_orbit_eV": 2.6}, "structure": {"cell": {"a": 7.729, "b": 7.004, "c": 13.313, "beta": 113.41}, "sites": [["C", "4e", 0.0307, 0.1991, 0.0842], ["C", "4e", 0.167, 0.7394, 0.4241], ["O", "4e", 0.1526, 0.0757, 0.4142], ["O", "4e", 0.1777, 0.5721, 0.7772], ["O", "4e", 0.2351, 0.6897, 0.1095], ["O", "4e", 0.4698, 0.6996, 0.0585], ["N", "4e", 0.0709, 0.0477, 0.0293], ["N", "4e", 0.1585, 0.1929, 0.6515], ["N", "4e", 0.166, 0.5643, 0.8646], ["N", "4e", 0.3055, 0.7141, 0.0441], ["Cl", "4e", 0.2543, 0.5591, 0.3702], ["Cl", "4e", 0.3836, 0.2629, 0.1723]], "relaxed_in": "r²SCAN+rVV10", "starting_structure": "a measured one from the Crystallography Open Database"}, "ground_state": {"method": "r²SCAN+rVV10", "program": "dft", "energy_above_hull_meV_per_atom": 821, "band_gap_eV": 1.39, "magnetic_order": "none"}, "notes_on_the_results": {"notes": ["Spin–orbit coupling doesn't change the gap in r²SCAN on this structure, and so is taken not to change HSE06's."]}, "run_times": {"this_property": ["HSE06 single point with band energies (48 atoms, 24 k-points, bands at 6 k-points): 66 s on 32 vCPUs (Intel Xeon).", "r²SCAN single point, 2 runs (48 atoms): 6 s (18 k-points) and 28 s (60 k-points) on 16 vCPUs.", "r²SCAN single point with band energies, 3 runs (48 atoms, 18 k-points): from 10 s (bands at 8 k-points) to 29 s (bands at 69 k-points) on 16 vCPUs (Intel Xeon), summing to 60 s.", "r²SCAN+SOC single point with band energies (48 atoms, 18 k-points, with a search for the band edges over many further k-points): 44 s on 16 vCPUs (Intel Xeon).", "Together these used 72 vCPU-minutes.", "Of these, the runs added for a study of the band edges with spin–orbit coupling (methods run: r²SCAN, r²SCAN+SOC) used 37 vCPU-minutes.", "A calculation may also rest on runs that weren't added for it."]}}